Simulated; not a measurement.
{"formula": "Sr2ZrTiO6", "space_group": "P4mm", "property": "band gap under pressure", "method": {"name": "r²SCAN, from cells of slightly less and more volume with the shape and atoms relaxed, at 0 K", "program": "dft", "known_error": "In our tests of r²SCAN on nine mostly stiff crystals without moments, the gap's dE/d ln V was on average 1.0 eV from the measured one and its dE/dP 7 meV per GPa, though a soft crystal's error per GPa can be many times that."}, "notes": ["The remaining notes are on the crystal's structure and ground state.", "The gap in r²SCAN is typically 20 to 30% too narrow, by our tests."], "caution": "Some of these results are doubtful; see the notes after them.", "structure": {"cell": {"a": 4.024, "c": 8.149}, "sites": [["Sr", "1a", 0, 0, 0], ["Sr", "1a", 0, 0, 0.467], ["Zr", "1b", 0.5, 0.5, 0.7224], ["Ti", "1b", 0.5, 0.5, 0.2239], ["O", "1b", 0.5, 0.5, 0.4469], ["O", "1b", 0.5, 0.5, 0.9712], ["O", "2c", 0.5, 0, 0.2099], ["O", "2c", 0.5, 0, 0.6912]], "relaxed_in": "r²SCAN", "starting_structure": "a calculated one from the Materials Project"}, "values": {"gap_slope_with_pressure_meV_per_GPa": 11.3, "gap_slope_with_log_volume_eV": -1.73, "least_direct_gap_slope_with_log_volume_eV": 0.01, "hydrostatic_bulk_modulus_GPa": 153}, "ground_state": {"method": "r²SCAN", "program": "dft", "energy_above_hull_meV_per_atom": 47, "band_gap_eV": 2.35, "magnetic_order": "none"}, "notes_on_the_results": {"notes": ["With 2% less and more volume (steps of 0.02 in ln V), and the shape and atoms relaxed, the pressure changes by +3.29 and −2.83 GPa, which is a bulk modulus of 153 GPa. Each 1% of volume changes a by 0.24% and c by 0.51%.", "The r²SCAN gap changes by +38 meV when squeezed and by −31 meV when stretched, so dE/d ln V is −1.73 eV and dE/dP is 11.3 meV per GPa.", "The least direct gap changes by 0 meV when squeezed and by 0 meV when stretched, so its dE/d ln V is 0.01 eV and its dE/dP is 0.0 meV per GPa.", "Its elastic constants didn't settle whether the structure is mechanically stable, and these results are for it with its symmetry kept.", "A slope of under 1 eV in the volume is within the method's error, so even its sign is unsure.", "The remaining notes are on the crystal's structure and ground state.", "Another structure of this formula, one from the Materials Project in space group I4/m, lies 33 meV per atom below the crystal."]}, "run_times": {"this_property": ["r²SCAN relaxation in a fixed cell, 7 runs (10 atoms, 294 k-points): from 19 s (5 steps) to 2.3 min (7 steps) on 4 vCPUs, summing to 6.7 min.", "r²SCAN single point with band energies, 3 runs (10 atoms, 64 k-points): from 7 s (bands at 25 k-points) to 9 s (bands at 43 k-points) on 4 vCPUs (AMD EPYC), summing to 24 s.", "Together these used 28 vCPU-minutes."]}}